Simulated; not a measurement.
{"formula": "K2MnBr4Cl2", "space_group": "C2/m", "property": "electric field gradients and quadrupole couplings", "method": {"name": "r²SCAN+U+rVV10 (U = 1.7 eV on Mn)", "program": "dft", "known_error": "In our tests on 74 crystals, none a known magnet or with a U, 83 quadrupole couplings lay typically 10% from the measured ones, but small ones can be far off, and in four salts with nearly degenerate d orbitals Fe's Mössbauer splittings were mostly 1.6 to 3 times too large."}, "notes": ["The gradients are for atoms at rest. Vzz is the tensor's principal value of largest size. A coupling is the size of eQVzz/h, for the isotope's tabulated quadrupole moment Q (Stone, IAEA, INDC(NDS)-0833, 2021).", "The gradients are those of the magnetic state, whose order, uneven filling of the orbitals or slight distortion can give a site a gradient or an asymmetry that the structure's symmetry forbids. Where it makes a site's atoms differ, the largest is given. An NQR line leaves out the hyperfine field of that order, which would split it.", "The remaining notes are on the crystal's structure and ground state.", "In our tests on five chlorides and bromides, the gap in r²SCAN with a U was up to 1.5 eV too narrow.", "r²SCAN+U+rVV10 can choose the wrong magnetic order, or give one to a crystal that really has none."], "values": {"sites": {"K": {"Vzz_1e21_V_per_m2": -0.47, "asymmetry": 0.18, "isotope": "39K", "quadrupole_coupling_size_MHz": 0.687, "highest_NQR_line_MHz": 0.345}, "Mn": {"Vzz_1e21_V_per_m2": -1.4, "asymmetry": 0.02, "isotope": "55Mn", "quadrupole_coupling_size_MHz": 11.2, "highest_NQR_line_MHz": 3.36}, "Br": {"Vzz_1e21_V_per_m2": 40.7, "asymmetry": 0.07, "isotope": "79Br", "quadrupole_coupling_size_MHz": 304, "highest_NQR_line_MHz": 152}, "Cl": {"Vzz_1e21_V_per_m2": 18.5, "asymmetry": 0.03, "Vzz_axis": "towards a neighbouring Mn", "isotope": "35Cl", "quadrupole_coupling_size_MHz": 36.5, "highest_NQR_line_MHz": 18.3}}}, "structure": {"cell": {"a": 12.07, "b": 7.119, "c": 7.27, "beta": 127.26}, "sites": [["K", "4i", 0.2483, 0, 0.7691], ["Mn", "2a", 0, 0, 0], ["Br", "8j", 0.0234, 0.2446, 0.2638], ["Cl", "4i", 0.2357, 0, 0.1958]], "relaxed_in": "r²SCAN+U+rVV10 (U = 1.7 eV on Mn)", "starting_structure": "a calculated one, made by putting other elements into a structure from the Materials Project or the Crystallography Open Database and relaxing it with the learned potential PET-OMat"}, "ground_state": {"method": "r²SCAN+U+rVV10", "program": "dft", "energy_above_hull_meV_per_atom": 60, "magnetic_order": "antiferromagnetic"}, "notes_on_the_results": {"notes": ["By Löwdin's projections, Cl's p orbital along the axis of Vzz holds 1.63 electrons, and the two across it 1.94 each on average. These counts move charge from anions to cations, so they compare only between sites with like neighbours, and to about 0.03 electron. In our tests such counts followed large changes of a gradient, but not always those of about 10%."]}, "run_times": {"this_property": ["r²SCAN+U+rVV10 single point with electric field gradients (18 atoms, 80 k-points, spin-polarised): 52 s on 16 vCPUs (Intel Xeon).", "r²SCAN+U+rVV10 single point (18 atoms, 80 k-points, spin-polarised): 69 s on 16 vCPUs (Intel Xeon).", "Together these used 32 vCPU-minutes."]}}